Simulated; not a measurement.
{"formula": "La8Cu3O16", "space_group": "P-1", "property": "band gap", "method": {"name": "HSE06, without phonons or spin–orbit coupling", "program": "dft", "known_error": "In our tests on nine magnetic oxides of copper, HSE06's gap was always wider than the measured one, by 1.4 eV on average."}, "notes": ["HSE06 can hold up moments and open a false gap in a compound of more than divalent copper that is really a metal.", "The remaining notes are on the crystal's structure and ground state.", "r²SCAN can choose the wrong magnetic order, or give one to a crystal that really has none."], "structure": {"cell": {"a": 7.49, "b": 8.852, "c": 11.578, "alpha": 93.1, "beta": 99.09, "gamma": 102.33}, "sites": [["La", "2i", 0.1697, 0.2055, 0.5161], ["La", "2i", 0.1734, 0.4477, 0.2768], ["La", "2i", 0.1883, 0.7051, 0.0169], ["La", "2i", 0.1959, 0.9517, 0.7795], ["La", "2i", 0.3098, 0.7969, 0.4821], ["La", "2i", 0.3132, 0.5472, 0.7248], ["La", "2i", 0.3248, 0.2984, 0.9825], ["La", "2i", 0.3277, 0.0496, 0.2255], ["Cu", "1a", 0, 0, 0], ["Cu", "1h", 0.5, 0.5, 0.5], ["Cu", "2i", 0.0001, 0.2496, 0.7508], ["Cu", "2i", 0.4993, 0.7484, 0.2502], ["O", "2i", 0.0002, 0.3725, 0.6303], ["O", "2i", 0.0018, 0.8802, 0.1273], ["O", "2i", 0.0801, 0.2342, 0.1314], ["O", "2i", 0.0883, 0.7364, 0.6373], ["O", "2i", 0.104, 0.9715, 0.3954], ["O", "2i", 0.1071, 0.475, 0.8909], ["O", "2i", 0.2414, 0.0048, 0.0026], ["O", "2i", 0.2439, 0.7429, 0.2466], ["O", "2i", 0.2449, 0.2451, 0.7465], ["O", "2i", 0.2603, 0.5025, 0.5012], ["O", "2i", 0.4003, 0.7712, 0.857], ["O", "2i", 0.3976, 0.2769, 0.3546], ["O", "2i", 0.4213, 0.0177, 0.6228], ["O", "2i", 0.4216, 0.5224, 0.1191], ["O", "2i", 0.4978, 0.8658, 0.125], ["O", "2i", 0.4968, 0.3671, 0.6181]], "relaxed_in": "r²SCAN", "starting_structure": "a calculated one from the Materials Project"}, "values": {"band_gap_eV": 1.1, "gap_type": null, "least_direct_gap_eV": null, "sizes_of_the_largest_moments_within_atomic_spheres_μB": {"Cu": 0.6, "O": 0.1}}, "ground_state": {"method": "r²SCAN", "program": "dft", "energy_above_hull_meV_per_atom": 45, "band_gap_eV": 0.18, "magnetic_order": "antiferromagnetic"}, "notes_on_the_results": {"notes": ["Whether the gap is direct is left open, since the calculated cell, of 108 atoms, is nearly 16 copies of a smaller one, whose bands it folds together."]}, "run_times": {"this_property": ["HSE06 single point with band energies (108 atoms, 4 k-points, bands at 1 k-point, spin-polarised): 4.1 min on 32 vCPUs (AMD EPYC)."]}}